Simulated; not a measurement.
{"formula": "Li3MnU2Se6", "space_group": "C2/m", "property": "band gap", "method": {"name": "HSE06, without phonons or spin–orbit coupling", "program": "dft", "known_error": "In our tests HSE06 gave no result for about one crystal in 500."}, "notes": ["The remaining notes are on the crystal's structure and ground state.", "A partly filled 5f shell has several states in r²SCAN, and a calculation can end in one that is up to 0.1 eV per atom above the lowest, with another gap and another ranking of the magnetic orders.", "The ground state's moments on uranium are the spins alone, without the orbital moments that spin–orbit coupling brings. The real moments on uranium, and their order, may be quite different, or they may vanish.", "r²SCAN puts the filled 5f levels of uranium too high and the empty ones too low, which can close a gap.", "The ground state's band edges weren't searched for again with spin–orbit coupling, so its gap with that may be too wide. The ground state's two gaps alone don't show whether spin–orbit coupling has inverted the bands.", "Without a U, r²SCAN can turn an insulating sulfide or selenide with moments into a metal, as r²SCAN did GaV₄S₈ in our tests, though most such metals had no gap in HSE06 either.", "r²SCAN can give a metal moments that are too large, or that the real one lacks, and can choose the wrong order."], "structure": {"cell": {"a": 7.044, "b": 12.037, "c": 6.908, "beta": 110.03}, "sites": [["Li", "2a", 0, 0, 0], ["Li", "4g", 0, 0.3359, 0], ["Mn", "2d", 0, 0.5, 0.5], ["U", "4h", 0, 0.1683, 0.5], ["Se", "4i", 0.2598, 0, 0.7473], ["Se", "8j", 0.2456, 0.3383, 0.7532]], "relaxed_in": "r²SCAN", "starting_structure": "a calculated one from the Alexandria database"}, "values": {"band_gap_eV": null}, "ground_state": {"method": "r²SCAN", "program": "dft", "energy_above_hull_meV_per_atom": 12, "band_gap_eV": 0.0, "band_gap_with_spin_orbit_eV": 0.06, "magnetic_order": "antiferromagnetic"}, "notes_on_the_results": {"notes": ["HSE06 gave no result. The run of HSE06 didn't finish."]}, "run_times": {"this_property": ["HSE06 single point with band energies, 2 runs (24 atoms, 30 k-points, bands at 6 k-points, spin-polarised): 4.0 to 10 h each on 32 vCPUs (Intel Xeon).", "PBEsol+U single point, 2 runs (24 atoms, 9 k-points, spin-polarised): 58 s to 4.6 min each on 4 vCPUs (Intel Xeon).", "PBEsol+U search for the lowest filling of the orbitals (24 atoms, 9 k-points, spin-polarised, light settings): 20 min on 4 vCPUs (Intel Xeon).", "HSE06 single point with band energies, unfinished (24 atoms, 30 k-points, bands at 7 k-points, spin-polarised): 10 h on 32 vCPUs (Intel Xeon).", "Together these used 767 vCPU-hours."]}}